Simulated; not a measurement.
{"formula": "SnS", "space_group": "Cmcm", "property": "infrared spectrum", "method": {"name": "r²SCAN+rVV10, from the harmonic vibrations at Γ and the Born charges, with the response to a field in r²SCAN", "program": "dft", "known_error": "In our tests of r²SCAN on 200 measured infrared and Raman lines of 41 crystals, half of the frequencies were within 1.6% and nine in ten within 7%, soft ones worst, but no intensity was compared with a measurement."}, "notes": ["By symmetry, the optical modes are 2Ag + 2B1g + 2B3g, seen in Raman spectra alone; and B1u + B2u + B3u, seen in infrared spectra alone.", "The lines are at their harmonic, transverse frequencies, and a negative one is imaginary. Stability away from Γ wasn't calculated. Intensities are areas, averaged over directions and for a mole of the formula as it's written. A relative one has the largest as 100, and is null where symmetry forbids the line. Brackets give the direction of the field that is absorbed. Only the main shares of the kinetic energy are given. A line with no motion named may still stretch bonds.", "The values leave out spin–orbit coupling.", "The remaining notes are on the crystal's structure and ground state.", "A real form can lie above another if it is made at high pressure or temperature. DFT can also misrank two forms, as r²SCAN puts rutile above anatase, and hcp Co above bcc."], "caution": "Some of these results are doubtful; see the notes after them.", "values": {"infrared_active_lines": 3, "strongest_line_cm-1": null, "as_calculated_for_the_unstable_structure": {"strongest_line_cm-1": null, "its_intensity_km_per_mol": null, "total_intensity_km_per_mol": 2458, "highest_polar_longitudinal_frequency_cm-1": 295, "lines": [{"frequency_cm-1": -94, "symmetry": "B1u (∥ c)", "relative_intensity": 100, "raman_active": false, "kinetic_energy": "S 79%, Sn 21%", "motion": "stretches Sn–S"}, {"frequency_cm-1": -65, "symmetry": "B3u (∥ a)", "relative_intensity": 86, "raman_active": false, "kinetic_energy": "S 79%, Sn 21%", "motion": "stretches Sn–S"}, {"frequency_cm-1": -26, "symmetry": "B1g", "relative_intensity": null, "raman_active": true, "kinetic_energy": "Sn 100%"}, {"frequency_cm-1": 27, "symmetry": "B3g", "relative_intensity": null, "raman_active": true, "kinetic_energy": "Sn 100%"}, {"frequency_cm-1": 104, "symmetry": "Ag", "relative_intensity": null, "raman_active": true, "kinetic_energy": "Sn 87%"}, {"frequency_cm-1": 171, "symmetry": "B1g", "relative_intensity": null, "raman_active": true, "kinetic_energy": "S 100%", "motion": "stretches Sn–S"}, {"frequency_cm-1": 174, "symmetry": "B3g", "relative_intensity": null, "raman_active": true, "kinetic_energy": "S 100%", "motion": "stretches Sn–S"}, {"frequency_cm-1": 231, "symmetry": "B2u (∥ b)", "relative_intensity": 34, "raman_active": false, "kinetic_energy": "S 79%, Sn 21%"}, {"frequency_cm-1": 252, "symmetry": "Ag", "relative_intensity": null, "raman_active": true, "kinetic_energy": "S 87%"}]}}, "structure": {"cell": {"a": 4.062, "b": 11.566, "c": 4.063}, "sites": [["Sn", "4c", 0, 0.1251, 0.25], ["S", "4c", 0, 0.3476, 0.25]], "relaxed_in": "r²SCAN+rVV10", "starting_structure": "a measured one from the Crystallography Open Database"}, "ground_state": {"method": "r²SCAN+rVV10", "program": "dft", "energy_above_hull_meV_per_atom": 23, "magnetic_order": "none"}, "notes_on_the_results": {"notes": ["The mode at 94i cm⁻¹ would give the strongest line if its frequency were real. The second strongest line, at 65i cm⁻¹, is 86% as strong as the strongest, so a small error could make them change places. No line or strength counts as a value, since the structure is unstable.", "The Born charges, as means over directions and each element's atoms, are 4.50 for Sn and −4.50 for S.", "An imaginary frequency means that in r²SCAN+rVV10 the crystal would distort along that vibration. Moving the atoms along the vibration at 94i cm⁻¹ would lower the space group to Cmc2_1.", "The remaining notes are on the crystal's structure and ground state.", "The crystal lies 23 meV per atom above another structure of this formula, a measured one (COD 8104281) in space group Pnma.", "In r²SCAN+rVV10, a gap as narrow as this crystal's is often half the real one, or less."]}, "run_times": {"this_property": ["r²SCAN+rVV10 finite-difference Γ-point phonons with their ground state (4 atoms, 240 k-points): 29 s on 16 vCPUs (AMD EPYC).", "r²SCAN DFPT permittivity and Born charges with their ground state (4 atoms, 240 k-points, 896-point k-mesh for the field's response in a reduced basis): 9.3 min on 4 vCPUs (Intel Xeon 6975P-C).", "Together these used 45 vCPU-minutes."]}}